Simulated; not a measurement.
{"formula": "Sr8Co3N8", "space_group": "C2/m", "property": "relaxed structure and formation energy", "method": {"name": "r²SCAN", "program": "dft", "known_error": "On compounds other than oxides and halides in our tests, it missed measured formation enthalpies by 0.06 eV per atom and volumes by 1.6% on average. Its competing phases and elements may have used any of our builds. Put on one zero, their energies agreed within 0.13 meV per atom in nine of ten, but about one magnetic run in fifty ended in another state."}, "notes": ["A learned potential took the relaxation's first steps, and DFT finished it. No distortion of lower symmetry was looked for, except any that an order of spins or orbitals brings, so the crystal may be unstable against one.", "The hull is built from a list of measured and predicted phases of these elements, in the same method. Most of those were relaxed by a learned potential and then loosely by DFT, which in a few left the potential's cell as it was.", "In our tests the cohesive energies of 22 transition metals missed by 0.4 eV per atom on average, and a compound carries its elements' errors in proportion.", "A label such as Sr1 counts that element's sites, in the structure's order.", "Our list of phases has no other structure of this formula, so none was compared.", "The relaxed crystal is itself among the listed phases, one from the Materials Project.", "Its gap is called direct or indirect in the zone of the magnetic cell, which is twice as large as the crystal's primitive cell and folds its bands.", "r²SCAN can choose the wrong magnetic order, or give one to a crystal that really has none."], "caution": "Some of these results are doubtful; see the notes after them.", "structure": {"cell": {"a": 18.733, "b": 5.272, "c": 7.509, "beta": 105.66}, "sites": [["Sr", "4i", 0.0958, 0, 0.4567], ["Sr", "4i", 0.171, 0, 0.9786], ["Sr", "4i", 0.2998, 0, 0.6847], ["Sr", "4i", 0.4668, 0, 0.2394], ["Co", "2a", 0, 0, 0], ["Co", "4i", 0.3124, 0, 0.2948], ["N", "4i", 0.0263, 0, 0.79], ["N", "4i", 0.221, 0, 0.3333], ["N", "4i", 0.3214, 0, 0.064], ["N", "4i", 0.3945, 0, 0.4917]], "relaxed_in": "r²SCAN", "before_relaxation": {"source": "a calculated one from the Materials Project", "space_group": "C2/m", "cell": {"a": 18.718, "b": 5.338, "c": 7.46, "beta": 105.82}, "sites": [["Sr", "4i", 0.0958, 0, 0.4595], ["Sr", "4i", 0.167, 0, 0.9729], ["Sr", "4i", 0.2996, 0, 0.6901], ["Sr", "4i", 0.4705, 0, 0.2354], ["Co", "2a", 0, 0, 0], ["Co", "4i", 0.3132, 0, 0.2941], ["N", "4i", 0.0258, 0, 0.7852], ["N", "4i", 0.2243, 0, 0.3331], ["N", "4i", 0.3229, 0, 0.0682], ["N", "4i", 0.3937, 0, 0.4885]]}}, "values": {"formation_energy_eV_per_atom": -0.703, "energy_above_hull_meV_per_atom": 0, "cohesive_energy_eV_per_atom": 4.22, "band_gap_eV": 0.1, "gap_is_direct": true, "least_direct_gap_eV": 0.1, "density_g_per_cm3": 4.6, "volume_Å3_per_atom": 18.79, "magnetic_order": "antiferromagnetic", "kind_of_order_is_decided_in_this_method": true, "net_moment_μB_per_formula_unit": 0.0, "dimensions_of_bonding": 3, "is_polar": false, "nearest_neighbours_Å": {"Co–N": 1.77, "Sr–N": 2.53}, "neighbours": {"Sr1": "5 N (4 at 2.53 to 2.74 and 1 at 3.12 Å) [SrN₅ square pyramid]", "Sr2, Sr3 and Sr4": "5 N at 2.57 to 2.83 Å", "Co1": "2 N at 1.77 Å (180° apart)", "Co2": "3 N (1 at 1.79, 1 at 1.81 and 1 at 1.82 Å) [CoN₃ trigonal plane]", "N1": "1 Co at 1.77 Å and 5 Sr (4 at 2.53 to 2.70 and 1 at 3.12 Å)", "N2, N3 and N4": "1 Co at 1.79 to 1.82 Å and 5 Sr at 2.57 to 2.83 Å"}, "shortest_distances_of_other_pairs_Å": {"Sr–Co": 3.0, "Sr–Sr": 3.59}, "lowest_mixture_of_other_formulas": [{"formula": "Sr3CoN3", "space_group": "P6_3/m", "share_of_atoms": 0.737, "formation_energy_eV_per_atom": -0.702, "structure_is_from": "the Materials Project"}, {"formula": "Sr2CoN2", "space_group": "I4/mmm", "share_of_atoms": 0.263, "formation_energy_eV_per_atom": -0.685, "structure_is_from": "the Materials Project"}], "energy_above_that_mixture_meV_per_atom": -6}, "notes_on_the_results": {"notes": ["Through its 5 N, Sr1 shares edges with 7 Sr, and corners with 6 Sr (Sr–N–Sr 81 to 165°) and 5 Co. Through their 5 N, Sr2 and Sr3 each share edges with 6 Sr and 1 Co, and corners with 8 Sr (Sr–N–Sr 81 to 168°) and 3 Co. Through its 5 N, Sr4 shares edges with 7 Sr and 1 Co, and corners with 6 Sr (Sr–N–Sr 104 to 168°) and 3 Co. Through its 2 N, Co1 shares corners with 10 Sr. Through its 3 N, Co2 shares edges with 3 Sr, and corners with 9 Sr.", "The formation energy is relative to fcc Sr (ferromagnetic in r²SCAN, unlike the real metal; the moments lower that metal by about 8 meV per Sr atom), ferromagnetic fcc Co (lower in r²SCAN than its usual form) and N₂ molecules.", "Calculated moments can open a gap as narrow as this crystal's in one that is really a metal, as r²SCAN's do in TaSe₂, though a real gap may also be wider."]}, "run_times": {"relaxation_and_ground_state": ["The learned potential PET-OMat, first guess at the structure, which DFT may not use (19 atoms): 13 s on 4 vCPUs (AMD EPYC).", "r²SCAN single point (19 atoms, 36 k-points, spin-polarised): 32 s on 4 vCPUs (AMD EPYC).", "r²SCAN single point, 20 runs: from 13 s (19 atoms, 144 k-points, light settings) to 2.8 min (38 atoms, 96 k-points, spin-polarised, light settings) on 16 vCPUs (AMD EPYC), summing to 14 min.", "r²SCAN relaxation, 4 runs: from 23 s (19 atoms, 135 k-points, 6 steps) to 1.7 min (38 atoms, 4×4×4 k-mesh, spin-polarised, 7 steps) on 16 vCPUs (AMD EPYC), summing to 4.3 min.", "r²SCAN single point (38 atoms, 81 k-points, spin-polarised, light settings): 50 s on 16 vCPUs (AMD EPYC).", "r²SCAN single point with band energies, 3 runs (38 atoms, 60 k-points, spin-polarised): from 61 s (bands at 15 k-points) to 2.6 min (bands at 145 k-points) on 16 vCPUs (AMD EPYC), summing to 5.8 min.", "Together these used 6.8 vCPU-hours."]}}